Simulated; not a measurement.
{"series": "AlH(CH3)I*, on the clean faces of conductors", "what_changes": "the face", "about": "These values are gathered from the members' own records, and the series may have further members that aren't given here. A pair of members is compared in the methods that have both. The methods disagree on it if two put it in opposite orders, each by more than any stated margin, and it's otherwise too close to tell if one is within that margin. Signs are counted likewise. A percentage is null where the mean size is within the margin. Agreement between methods doesn't show that they're right.", "quantities": [{"quantity": "the energy of AlH(CH3)I(g) → AlH(CH3)I*, in eV", "methods_and_checks": ["Plane-wave PAW DFT. rev-vdW-DF2 made the structures and vibrations, from starts that learned potentials proposed, and r²SCAN+rVV10, optB88-vdW and RPBE are single points on those structures. optB88-vdW is close kin to rev-vdW-DF2, so their agreement shows little, and RPBE has no dispersion, so it binds large fragments too weakly. A star marks what is adsorbed. Each fragment is alone in its cell on a clean face, where a film that grows is crowded and rough. Energies are electronic, with no zero-point energy unless they say so. Against 9 binding energies of H, O and small molecules on Ru, Rh and Ir, derived from measurements, the mean absolute error was 0.33 eV (29% of the mean size) in rev-vdW-DF2, 0.49 (43%) in r²SCAN+rVV10, 0.33 (29%) in optB88-vdW and 0.29 (25%) in RPBE. In rev-vdW-DF2, all of them were too strong. RPBE's error is mostly that of NH₃ and two alkanes, which it binds too weakly or not at all. In rev-vdW-DF2, 7 differences between them of over 0.2 eV (0.61 on average) were 25% off, and 100% had the right sign. So rev-vdW-DF2 missed our pass mark (0.2 eV and 25%, with differences under 50% off and 85% right in sign). Trends between faces are barely tested. No measured case had a halogen, a precursor or a large ligand, or was on Mo or a compound. In all 26 whole reactions that were checked against tabulated enthalpies (of metal halides, carbonyls and RuO₄), all four methods put the way from the gaseous precursor to the film too far uphill, by a mean 1.6 to 1.9 eV a molecule (47% to 57% of the mean size). Their spread doesn't show this error, and how it's shared among the steps is unknown."], "members": [{"member": "Al₃Sc(111)", "note": "In DFT 2 of its 5 starts didn't stay whole, and the lowest of those became AlH(CH3)* + I*, so this minimum may be a high and short-lived one, whose energy is no guide to how strongly the face binds it.", "rev-vdW-DF2": -1.93, "r²SCAN+rVV10": -2.07, "optB88-vdW": -1.91, "RPBE": -1.12}, {"member": "Al₃Ta(110)", "rev-vdW-DF2": -2.13, "r²SCAN+rVV10": -2.32, "optB88-vdW": -2.09, "RPBE": -1.39}, {"member": "Al₃Ti(110)", "rev-vdW-DF2": -1.93, "r²SCAN+rVV10": -2.1, "optB88-vdW": -1.89, "RPBE": -1.21}, {"member": "γ-TiAl(110)", "note": "In DFT 1 of its 5 starts didn't stay whole, and the lowest of those became Al(CH3)* + H* + I*, so this minimum may be a high and short-lived one, whose energy is no guide to how strongly the face binds it.", "rev-vdW-DF2": -1.9, "r²SCAN+rVV10": -2.1, "optB88-vdW": -1.88, "RPBE": -1.24}, {"member": "η₂-CuAl(001)", "rev-vdW-DF2": -2.19, "r²SCAN+rVV10": -2.35, "optB88-vdW": -2.24, "RPBE": -1.44}, {"member": "θ-CuAl₂(001)", "rev-vdW-DF2": -1.88, "r²SCAN+rVV10": -2.06, "optB88-vdW": -1.91, "RPBE": -1.25}, {"member": "θ-CuAl₂(101)", "rev-vdW-DF2": -1.65, "r²SCAN+rVV10": -1.95, "optB88-vdW": -1.63, "RPBE": -0.9}], "agreement": {"margin": 0.05, "all methods but RPBE": {"on_each_member's_sign": {"agree": 7, "disagree": 0}, "on_each_pair's_order": {"agree": 14, "disagree": 0, "too_close_to_tell": 7}}, "all methods": {"on_each_member's_sign": {"agree": 7, "disagree": 0}, "on_each_pair's_order": {"agree": 14, "disagree": 0, "too_close_to_tell": 7}}, "r²SCAN+rVV10 against rev-vdW-DF2": {"on_each_member's_sign": {"agree": 7, "disagree": 0}, "on_each_pair's_order": {"agree": 14, "disagree": 0, "too_close_to_tell": 7}, "mean_difference": -0.191, "mean_absolute_difference_as_percent_of_the_mean_size": 9.8, "mean_absolute_difference_in_changes_between_members_as_percent_of_their_mean_size": 27.0}, "optB88-vdW against rev-vdW-DF2": {"on_each_member's_sign": {"agree": 7, "disagree": 0}, "on_each_pair's_order": {"agree": 15, "disagree": 0, "too_close_to_tell": 6}, "mean_difference": 0.00857, "mean_absolute_difference_as_percent_of_the_mean_size": 1.6, "mean_absolute_difference_in_changes_between_members_as_percent_of_their_mean_size": 19.1}, "RPBE against rev-vdW-DF2": {"on_each_member's_sign": {"agree": 7, "disagree": 0}, "on_each_pair's_order": {"agree": 14, "disagree": 0, "too_close_to_tell": 7}, "mean_difference": 0.723, "mean_absolute_difference_as_percent_of_the_mean_size": 37.2, "mean_absolute_difference_in_changes_between_members_as_percent_of_their_mean_size": 34.9}}}]}